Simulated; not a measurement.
{"formula": "BN", "space_group": "P6_3/mmc", "property": "point defect", "of": {"defect": "interstitial Cu"}, "method": {"name": "r²SCAN+rVV10 supercell at one k-point, searched from several starting structures in PBEsol, corrected for its size, and set against HSE06's band edges", "program": "VASP 6.6.1, with our DFT code for the band edges and the permittivity, and pydefect 0.10.1 for the correction", "known_error": "Twenty-nine levels of Ti to Cu, nearly all in tetrahedral semiconductors, were 0.2 eV from measured ones on average, but both in gaps of over 3.5 eV were 0.8 too high; formation energies were 0.5 eV off for Schottky and Frenkel pairs, nearly all in halides, and a like calculation of neutral oxygen vacancies was 0.8 eV off."}, "notes": ["Charges from +3 to −1 were calculated, in a supercell of 96 atoms whose images lie 10.0 Å apart. There, at one mean-value k-point, away from Γ, VASP relaxed seven defect structures with PBEsol, and then, with r²SCAN+rVV10, the best at each charge that the defect held. A relaxation stops, often at its first step in the second functional, once it is predicted to gain under 4 meV more in the first or 8 meV in the second, and that gain is counted. One that runs out of steps may have up to 50 meV left. The size correction (after Kumagai and Oba) uses a static permittivity of 3.0 to 6.3 by axis.", "Only its likeliest places were calculated, so a lower one may have been missed. Only the nearest neighbours are listed, so longer bonds may be left out.", "The remaining notes are on the crystal's structure and ground state.", "A crystal with this formula and space group has been made, but this one began from another, predicted structure, and needn't have the same arrangement of atoms.", "The gap in r²SCAN+rVV10 is typically 20 to 30% too narrow, by our tests."], "caution": "Some of these results are doubtful; see the notes after them.", "values": {"stable_charges": null, "transition_levels": null, "formation_energy_with_fermi_level_at_valence_band_top_eV": null, "formation_energy_with_fermi_level_in_mid_gap_eV": null}, "structure": {"cell": {"a": 2.5, "c": 6.587}, "sites": [["B", "2b", 0, 0, 0.25], ["N", "2c", "1/3", "2/3", 0.25]], "relaxed_in": "r²SCAN+rVV10", "starting_structure": "a calculated one from the Alexandria database"}, "ground_state": {"method": "r²SCAN+rVV10", "program": "our DFT code", "energy_above_hull_meV_per_atom": 0, "magnetic_order": "none"}, "notes_on_the_results": {"notes": ["The band edges are HSE06's, by our DFT code, 4.9 eV apart. Aligned by the mean electrostatic potential, HSE06's valence-band top lies 0.53 eV below r²SCAN+rVV10's, and its conduction-band bottom 0.19 eV above r²SCAN+rVV10's, whose gap is 4.16 eV with the supercell's settings. Unless it is said below, a deep level stays put while those edges move, so its depth changes by that edge's shift.", "The defect's levels aren't settled, since at a charge of +3 the whole cell rearranged. Started from the same rearrangement, the perfect supercell falls by 0.16 eV in PBEsol, so at the search's rough settings the crystal itself isn't stable.", "The study goes on without counting those runs of the defect, so none of the numbers below is settled. That leaves no calculated state at a charge of +3, though one there may be stable. It may lie far lower, so any formation energy below may be far too high, and any charge beyond those that were calculated is a guess. As the Fermi level rises through the gap, the defect's charge goes from +1 to 0. (+1/0) lies 3.73 eV above the valence-band top and 1.14 eV below the conduction-band bottom: its electron traps itself on a single Cu (one with 4 N neighbours). That comes from the closed shell's own orbital, counted from the band edge, which avoids the self-interaction that spreads such a carrier. This level moves with that edge, so HSE06's shift is no part of its depth. In our tests an electron that spreads this far over its neighbours came out up to 1 eV deeper than in HSE06, where that charge often wasn't stable.", "At a charge of +1, it has 4 N at 1.94 to 2.25 Å and 3 B at 2.29 Å. At a charge of 0 the defect has the trapped electron. 37% of its orbital is on one Cu, with 9% on one B and 24% in all on three N nearby. The Cu's 4 bonds to N, of 1.94 to 2.25 Å, lengthen by between 0.09 and 0.34 Å. The Cu moves 0.43 Å relative to those neighbours.", "Formation energy, not settled: 2.77 eV with the Fermi level in mid-gap (0.33 eV at the valence-band top and 4.06 eV at the conduction-band bottom), under the conditions of growth that favour the defect most, with a chemical potential, counted from the element at 0 K, of 0.00 eV for Cu, in equilibrium with elemental Cu.", "At a charge of 0 the defect can capture a hole from the valence-band top, which frees 3.73 eV. Its luminescence isn't settled, since its levels aren't, so these numbers are only for information. The atoms then move, by 3.7 amu^½ Å in mass-weighted distance, and give 1.02 eV to phonons, so the emission peaks at 2.72 eV. Of that relaxation, 0.13 eV is the correction for the cell's size, mostly for the ions' polarisation beyond it. The motion and its forces are only those within the cell. By the forces that set off that motion, the phonons' mean energy is 91 meV, and so the Huang–Rhys factor is 11. That makes the band 0.72 eV wide at half its height in the cold, and 0.74 eV at 300 K. The two states' parabolas cross 1.8 eV up, which is the classical barrier to capture without light. Any error in HSE06's gap passes into these energies.", "At a charge of +3 at least one starting structure didn't settle, or rearranged the whole cell, and is left out. Where Cu has a partly filled d or f shell, its levels are less sure, since r²SCAN misplaces such a shell."]}, "run_times": {"this_property": ["Our DFT code, r²SCAN single point, 2 runs (4 atoms): 3 s (324 k-points) and 4 s (1,350 k-points) on 4 vCPUs (AMD EPYC).", "Our DFT code, r²SCAN single point with band energies, 4 runs (4 atoms, 324 k-points): from 3 s (bands at 15 k-points) to 5 s (bands at 158 k-points) on 4 vCPUs (AMD EPYC), summing to 15 s.", "Our DFT code, HSE06 single point with band energies (4 atoms, 192 k-points, bands at 5 k-points): 9 s on 16 vCPUs (AMD EPYC).", "Our DFT code, r²SCAN single point with band energies (4 atoms, 720 k-points, bands at 4 k-points): 4 s on 4 vCPUs (AMD EPYC).", "Our DFT code, r²SCAN DFPT Γ-point phonons, permittivity and Born charges with their ground state (4 atoms, 324 k-points, further k-points of its own for the field's response): 11 s on 4 vCPUs (AMD EPYC).", "pydefect, finite-size charge corrections, 14 runs: 2 to 6 s each on 4 vCPUs (AMD EPYC), summing to 52 s.", "Its runs, timed or not, include those on the perfect crystal, and any on an element, but not those behind its hull of competing phases."]}}